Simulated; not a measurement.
{"fragment": "SiI2N(C(CH3)(NCH3))(CH3)", "formula": "SiC4H9N2I2", "face": "CoSi₂(110)", "about": "Part of a network of reactions for the thermal atomic layer deposition of CoSi2 on itself. The slab was cut from the crystal at rev-vdW-DF2's lattice (a = 5.349 Å), and is 7.6 Å thick, with its lowest 60% of atoms held and Co and Si outermost. In rev-vdW-DF2 its surface energy is 16% above that of the lowest face that was tried, (111), at chemical potentials midway between those of the film's equilibria with its two neighbouring solids. In rev-vdW-DF2's tests of this slab with Cl, CO and an adatom, a finer k-mesh than the energies' moved an energy of adsorption by up to 0.03 eV (1.8%), a wider cell (where the site was the same) by 0.02 eV (1.3%), and more held layers by 0.03 eV (1.8%), where the percentages are of those energies' mean size.", "method": "Plane-wave PAW DFT. rev-vdW-DF2 made the structures and vibrations, from starts that learned potentials proposed, and r²SCAN+rVV10, optB88-vdW and RPBE are single points on those structures. optB88-vdW is close kin to rev-vdW-DF2, so their agreement shows little, and RPBE has no dispersion, so it binds large fragments too weakly. A star marks what is adsorbed. Each fragment is alone in its cell on a clean face, where a film that grows is crowded and rough. Energies are electronic, with no zero-point energy unless they say so. The slab is Co30Si60, with its lowest 54 atoms held, in a cell of 1.21 nm² by 25 Å, with a dipole correction. Its k-mesh is 2×2 shifted for structures and 3×3 shifted for energies, which are extrapolated from a Gaussian smearing of 0.2 eV. Each energy had a search for lower electronic states. rev-vdW-DF2's also tested for a magnet, and the other methods have spin only where it found one. Free molecules and solids were relaxed in rev-vdW-DF2 too, in cells and meshes of their own, and each method has one cutoff for them and the slab. Atoms count as bonded within 1.22 times the sum of their covalent radii plus 0.1 Å, and hollows of different stacking aren't told apart. Wavenumbers are with the slab held still, so by the reduced mass the stretch of a bond to one of its atoms is too low, by up to about half where that atom is much the lighter.", "search": "The learned potential PET-MAD relaxed 112 starts, which were made by docking it at random sites. It then tried 96 changes to the lowest. Another learned potential relaxed 144 more starts. DFT relaxed 5 of the proposed structures.", "known_errors": ["Against 9 binding energies of H, O and small molecules on Ru, Rh and Ir, derived from measurements, the mean absolute error was 0.33 eV (29% of the mean size) in rev-vdW-DF2, 0.49 (43%) in r²SCAN+rVV10, 0.33 (29%) in optB88-vdW and 0.29 (25%) in RPBE. In rev-vdW-DF2, all of them were too strong. RPBE's error is mostly that of NH₃ and two alkanes, which it binds too weakly or not at all. In rev-vdW-DF2, 7 differences between them of over 0.2 eV (0.61 on average) were 25% off, and 100% had the right sign. So rev-vdW-DF2 missed our pass mark (0.2 eV and 25%, with differences under 50% off and 85% right in sign). Trends between faces are barely tested. No measured case had a halogen, a precursor or a large ligand, or was on Mo or a compound.", "A random 75 early fragments were searched again, about three times as hard and from another seed. In rev-vdW-DF2 that found a state over 0.1 eV lower (3% of a mean formation energy) in 6 of them, by at most 0.8 eV. The larger ones among them had had about 50 to 65 starts on PET-MAD, where later ones have 112."], "first_starts_that_became_something_else_on_PET-MAD": {"SiIN(C(CH3)(NCH3))(CH3)* + I*": 45, "[CH3][N]1[C]2([CH3])[N]([CH3])[Si]12[I]* + I*": 8, "cyclo[C(CH3)N(CH3)SiIN(CH3)]* + I*": 4, "cyclo[C(CH3)(NCH3)N(CH3)SiI]* + I*": 3, "others": 11}, "formation_energy_eV": {"reaction": "4 CH4(g) + 2 NH3(g) + SiH4(g) + 2 HI(g) → SiI2N(C(CH3)(NCH3))(CH3)* + 9.5 H2(g)", "rev-vdW-DF2": 0.11, "r²SCAN+rVV10": 0.47, "optB88-vdW": -0.07, "RPBE": 3.29, "range": "3.36 eV, 341% of their mean size (0.54 eV without RPBE)", "signs": "differ"}, "in_rev-vdW-DF2": {"bonded": "N to 1 Si; Si to 1 Co and 1 Si; I to 1 Co", "bonds_to_the_slab_Å": {"N5–Si(s)": [1.91], "Si16–Co(s)": [2.17], "Si16–Si(s)": [2.83], "I17–Co(s)": [2.67]}, "own_bonds_Å": {"C1–N5": 1.47, "N5–C6": 1.36, "C6–C7": 1.5, "C6–N11": 1.33, "N11–C12": 1.47, "N11–Si16": 1.86, "Si16–I17": 2.75, "Si16–I18": 2.54}, "bader_charge_e": -0.31, "bader_charges_e": {"C1": 0.3, "N5": -1.36, "C6": 1.0, "C7": 0.01, "N11": -1.41, "C12": 0.31, "Si16": 1.32, "I17": -0.31, "I18": -0.47}, "work_function_eV": {"clean": 5.09, "with_it": 4.27}, "d_band_centre_of_the_bonded_atoms_when_clean_eV": -1.17, "largest_move_of_a_slab_atom_Å": 0.29, "poses_and_their_eV_above_it_on_the_structures_mesh": [["N to 1 Si; Si to 1 Co and 1 Si; I to 1 Co", 0.0], ["N to 1 Si; Si to 1 Co and 1 Si; I to 1 Co", 0.22], ["N to 1 Co and 1 Si; C to 1 Co; N to 1 Si; Si to 1 Co and 1 Si", 0.27], ["N to 1 Co and 1 Si; Si to 1 Co", 0.31]], "structure_Å": "C1 0.00 0.00 2.53; H2 0.59 0.84 2.12; H3 -1.05 0.16 2.25; H4 0.06 0.00 3.63; N5 0.41 -1.30 1.99; C6 1.36 -1.96 2.69; C7 2.38 -1.19 3.49; H8 2.19 -1.30 4.57; H9 3.38 -1.58 3.29; H10 2.37 -0.13 3.23; N11 1.37 -3.29 2.74; C12 2.45 -3.98 3.44; H13 2.39 -3.80 4.53; H14 3.43 -3.65 3.07; H15 2.38 -5.06 3.26; Si16 -0.18 -4.14 2.12; I17 0.29 -6.78 2.71; I18 -1.70 -3.54 4.07; Si(s) -0.19 -1.70 0.22; Co(s) -0.70 -3.93 0.04; Si(s) 1.22 -5.18 -0.10; Co(s) 0.49 -7.38 0.11"}, "doubts": ["Some of these results are doubtful; see the notes after them."], "notes_on_the_results": {"doubts": ["In DFT 1 of its 5 starts didn't stay whole, and the lowest of those became SiIN(C(CH3)(NCH3))(CH3)* + I*, so this minimum may be a high and short-lived one, whose energy is no guide to how strongly the face binds it."]}, "run_times": ["a search for a fragment's poses with the learned potential PET-MAD (108 atoms): 970 s on 16 vCPUs (AMD EPYC).", "relaxations with a learned potential, and not DFT (108 atoms): 38 s on one shared H100.", "rev-vdW-DF2 relaxation of a slab, 6 runs (90 to 108 atoms): 25 to 421 s each on 16 vCPUs (AMD EPYC, Intel Xeon).", "rev-vdW-DF2 single point on a slab, with a search for lower electronic states, 3 runs (90 to 108 atoms): 59 to 556 s each on 16 vCPUs (AMD EPYC, Intel Xeon).", "r²SCAN+rVV10 single point on a slab, with a search for lower electronic states, 2 runs (90 to 108 atoms): 132 to 211 s each on 16 vCPUs (AMD EPYC).", "optB88-vdW single point on a slab, with a search for lower electronic states, 2 runs (90 to 108 atoms): 154 to 221 s each on 16 vCPUs (Intel Xeon).", "RPBE single point on a slab, with a search for lower electronic states, 2 runs (90 to 108 atoms): 38 to 69 s each on 16 vCPUs (AMD EPYC, Intel Xeon).", "rev-vdW-DF2 force constants of an adsorbate by finite differences in the DFT code, 3 runs (108 atoms): 660 to 1,847 s each on 16 vCPUs (AMD EPYC, Intel Xeon)."]}